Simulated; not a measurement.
{"material": "amorphous SiO₂/largely crystalline HfO₂ with an oxide layer of 75% Ge and 25% Al", "family": "dipole layers between amorphous silica and largely crystalline hafnia", "design": {"dopant": "Ge", "codopant": "Al", "share": 25}, "added_cations_1e14_per_cm2": {"Al": 1.81, "Ge": 5.44}, "method": "Learned potentials made this structure. NEP89 quenched the two films, and PET-MAD relaxed them, and then, with every mass set to 25 u, melted the middle of the stack at 5000 K, held it at 3200 K for 4.5 ps, cooled it to 1400 K in 9 ps and then to 100 K, and relaxed it. r²SCAN at 500 eV (PAW, Γ point, dipole correction) then relaxed it for up to 12 steps, towards 0.12 eV/Å. Atoms tagged 0 stayed where the potentials put them, and those tagged 2 moved as one body. The undoped stacks' and crystalline oxides' values were calculated beforehand in the DFT code, with the same PAW files. A threshold shift is the vacuum step of a blank, which is the same stack with a layer of HfO₂, less this stack's.", "check_against_measurements": "This method missed its check: for six elements, differences between mean shifts were 0.32 V off, where 0.25 was allowed and predicting no change gives 0.44. That supports a large change's direction, and not its size. The other quantities are unchecked. Measured with Al alone, in other stacks: +40 mV for each 10¹⁴/cm² (Suarez-Segovia et al., IEEE Electron Device Letters), and +0.12 V for 0.56 nm of its oxide (Zheng et al., IEEE Transactions on Electron Devices, 2022). No measured shift was compared for Ge.", "limits": "There is no silicon channel, gate metal or fixed charge, and the layer was put at the interface by hand. The potentials have no explicit long-range electrostatics. PET-MAD's energies favour large dipoles more than r²SCAN's do, so it probably exaggerates differences between layers. The slab's free faces can set its gap. The melt's height is fixed by an assumed volume for each oxide, which the added thickness mostly repeats.", "note": "This is one small glass. Its step scatters from glass to glass by 0.6 to 1.2 V, depending on the layer, so only the mean of many is a prediction. A state's shares are as the DFT code divides it among the atoms, and another division would give other shares.", "zero_of_the_shifts": "The blank only adds HfO₂ to HfO₂, which should shift nothing, yet its vacuum step lies 0.26 ± 0.05 V from that of the stack with no layer, for an unknown cause. So the zero of these shifts is unsure by about that much, and those from the blank were mostly more negative than the measured ones.", "threshold_shift_of_all_cells_V": {"mean": 0.017, "standard_error": 0.077, "cells": 126, "mean_from_the_stack_with_no_layer": 0.277}, "left_out_of_the_mean_because": "the gap was under 0.2 eV", "r2SCAN": {"vacuum_step_hafnia_less_silica_eV": 0.345, "slab_gap_eV": 0.022, "highest_filled_state_shares": {"Si": 0.0, "O": 0.95, "Hf": 0.04, "Ge": 0.01, "Al": 0.0}, "lowest_empty_state_shares": {"Si": 0.04, "O": 0.49, "Hf": 0.0, "Ge": 0.46, "Al": 0.0}, "threshold_shift_V": -2.186, "largest_force_left_eV_per_angstrom": 0.1, "dopants": {"Al": {"effective_coordination_number": 5.05, "oxygen_bond_angstrom": 1.864, "share_of_its_oxygens_on_Si": 0.33, "share_of_its_oxygens_on_Hf": 0.56}, "Ge": {"effective_coordination_number": 4.06, "oxygen_bond_angstrom": 1.774, "share_of_its_oxygens_on_Si": 0.38, "share_of_its_oxygens_on_Hf": 0.54}}, "Si_O_Si_bridges": 40, "oxygens_on_one_Si": 16, "O_O_bonds": 0}, "structure_from_the_learned_potentials": {"cell_angstrom": [10.5, 10.5, 29.0], "elements": "Si O O O O Si Si O O O Si O Si O O Si Si O Si Si O O O O O O O Si O O Si O O O O O O O Si O Si Si O O Si O Si O O O O Si O O O O Si O O O Si O O Si O O Si O O Si Si Si O O O O Hf O O Hf Hf O O O O O Hf O O O O O Hf O O O Hf O O O O O O Hf O O Hf Hf Hf O O O O O Hf O O Hf Hf Hf O O Hf O O Hf O O O O Hf Hf O O Hf O Hf O Hf Hf O Hf Hf O O Ge Ge Al Ge Ge O O O O Ge Ge O O O Al O O O O O O O", "tags": "11111010010010001101010101001101001111001001101010010010000111100101101111211121121112111212112221221111212212122111111222222121212211222212222211111111111111111111111", "positions_angstrom": [[1.607, 4.032, 15.565], [6.797, 7.796, 11.969], [4.115, 6.597, 16.649], [7.094, 1.306, 10.629], [9.274, 7.62, 12.821], [1.683, 9.349, 5.926], [9.17, 6.869, 9.6], [3.358, 4.165, 8.522], [4.925, 0.256, 5.684], [8.674, 8.247, 10.257], [9.61, 0.079, 6.11], [5.833, 0.377, 8.15], [3.438, 2.106, 11.428], [0.012, 7.313, 8.802], [5.95, 8.423, 5.354], [5.747, 9.278, 8.42], [7.58, 2.656, 9.875], [4.714, 2.399, 12.344], [7.364, 8.308, 6.198], [7.046, 0.508, 12.033], [2.105, 6.207, 7.769], [0.184, 4.648, 12.383], [8.967, 1.576, 5.932], [9.661, 1.754, 14.998], [4.511, 8.769, 7.475], [5.45, 8.829, 9.93], [7.072, 8.589, 7.782], [4.584, 9.181, 5.881], [8.733, 3.279, 10.875], [2.366, 3.302, 11.653], [1.116, 0.447, 8.231], [2.813, 0.682, 11.832], [8.209, 4.13, 6.622], [3.106, 8.949, 5.203], [1.308, 9.22, 12.388], [8.29, 9.984, 12.142], [6.33, 3.716, 9.743], [5.657, 10.138, 12.133], [8.014, 2.541, 6.854], [8.266, 6.064, 8.523], [8.31, 8.39, 11.84], [0.682, 6.831, 7.398], [0.907, 7.991, 6.319], [0.318, 1.185, 12.268], [5.467, 8.631, 11.552], [1.533, 2.036, 8.216], [9.099, 4.54, 11.801], [8.243, 2.182, 8.426], [1.427, 5.133, 10.062], [2.145, 10.183, 7.238], [6.48, 2.259, 6.447], [1.328, 0.113, 11.504], [10.131, 0.107, 7.668], [10.202, 5.732, 6.742], [7.09, 1.496, 13.316], [7.892, 6.78, 6.029], [8.597, 5.654, 6.973], [3.987, 2.076, 7.256], [8.492, 9.428, 5.791], [9.132, 5.819, 10.823], [1.638, 4.719, 11.616], [3.97, 6.216, 9.739], [5.094, 5.235, 11.876], [5.31, 1.259, 6.888], [0.48, 10.253, 5.232], [3.688, 1.991, 9.836], [3.064, 2.584, 8.454], [1.121, 0.015, 9.866], [4.265, 7.776, 12.19], [2.675, 5.5, 9.089], [4.018, 6.215, 12.656], [1.562, 9.124, 14.025], [3.736, 0.236, 20.108], [1.567, 3.358, 19.1], [2.038, 9.322, 21.983], [3.398, 1.89, 17.725], [7.311, 9.69, 18.352], [5.893, 0.82, 17.762], [9.036, 9.322, 21.982], [2.266, 7.23, 16.066], [2.059, 7.014, 19.634], [3.788, 8.996, 23.796], [0.514, 3.715, 16.728], [4.044, 5.811, 14.185], [0.618, 0.106, 20.083], [2.033, 1.349, 21.782], [10.086, 6.324, 14.052], [8.979, 8.478, 18.24], [3.81, 5.426, 19.979], [5.537, 4.07, 21.982], [9.281, 5.664, 18.181], [9.038, 4.074, 21.985], [5.486, 6.896, 19.802], [1.52, 2.964, 14.345], [3.786, 1.303, 23.736], [0.286, 6.555, 23.747], [3.788, 10.435, 22.265], [4.774, 1.43, 15.126], [7.287, 6.554, 23.741], [2.038, 4.074, 21.98], [0.338, 8.026, 19.849], [6.984, 0.133, 20.092], [0.844, 0.978, 17.735], [5.437, 1.484, 19.755], [0.29, 3.744, 23.795], [7.407, 5.499, 20.173], [5.537, 7.85, 23.372], [0.286, 10.437, 22.266], [7.55, 4.282, 18.335], [7.286, 3.744, 23.797], [0.294, 5.47, 20.156], [0.286, 8.998, 23.795], [9.035, 1.35, 21.785], [9.404, 3.243, 18.685], [3.388, 4.057, 18.474], [3.833, 7.933, 19.531], [8.374, 4.723, 13.224], [0.151, 9.633, 18.379], [8.996, 6.977, 19.689], [9.036, 7.85, 23.372], [9.038, 6.601, 21.788], [3.788, 6.554, 23.744], [5.536, 2.598, 23.371], [5.534, 1.349, 21.785], [0.286, 1.304, 23.738], [2.152, 1.392, 19.524], [7.285, 8.995, 23.796], [3.124, 4.115, 16.127], [5.535, 6.597, 21.788], [6.653, 2.982, 19.406], [9.037, 2.599, 23.371], [2.036, 7.851, 23.376], [8.843, 0.351, 17.693], [7.093, 8.074, 19.725], [0.287, 5.189, 22.273], [5.538, 9.32, 21.98], [3.788, 5.188, 22.271], [7.288, 1.303, 23.743], [9.648, 2.049, 16.991], [7.288, 5.186, 22.27], [2.036, 6.601, 21.791], [2.037, 2.599, 23.368], [7.288, 10.437, 22.268], [3.787, 3.745, 23.796], [6.247, 8.647, 16.936], [5.623, 5.41, 10.18], [5.844, 7.023, 16.69], [4.744, 4.831, 15.486], [0.226, 4.525, 18.575], [5.614, 2.255, 13.824], [1.831, 5.668, 18.07], [8.901, 5.894, 15.4], [5.982, 3.799, 14.499], [5.256, 3.679, 17.123], [4.88, 1.91, 16.806], [0.534, 1.518, 14.007], [1.373, 0.114, 14.625], [1.597, 8.361, 17.566], [6.205, 6.008, 18.097], [7.657, 4.65, 15.01], [0.568, 8.007, 14.747], [3.851, 2.815, 19.968], [6.323, 5.857, 15.498], [2.921, 8.518, 14.687], [2.441, 5.93, 12.275], [1.3, 5.586, 15.093], [8.014, 3.518, 16.43]]}, "structure_after_r2SCAN": {"cell_angstrom": [10.5, 10.5, 29.0], "elements": "Si O O O O Si Si O O O Si O Si O O Si Si O Si Si O O O O O O O Si O O Si O O O O O O O Si O Si Si O O Si O Si O O O O Si O O O O Si O O O Si O O Si O O Si O O Si Si Si O O O O Hf O O Hf Hf O O O O O Hf O O O O O Hf O O O Hf O O O O O O Hf O O Hf Hf Hf O O O O O Hf O O Hf Hf Hf O O Hf O O Hf O O O O Hf Hf O O Hf O Hf O Hf Hf O Hf Hf O O Ge Ge Al Ge Ge O O O O Ge Ge O O O Al O O O O O O O", "tags": "11111010010010001101010101001101001111001001101010010010000111100101101111211121121112111212112221221111212212122111111222222121212211222212222211111111111111111111111", "positions_angstrom": [[1.754, 4.198, 15.426], [6.841, 7.887, 11.998], [4.305, 6.745, 16.562], [7.044, 1.412, 10.604], [9.379, 7.746, 12.715], [1.683, 9.349, 5.926], [9.161, 6.901, 9.59], [3.358, 4.165, 8.522], [4.925, 0.256, 5.684], [8.629, 8.283, 10.195], [9.61, 0.079, 6.11], [5.833, 0.377, 8.15], [3.505, 2.125, 11.398], [0.012, 7.313, 8.802], [5.95, 8.423, 5.354], [5.747, 9.278, 8.42], [7.619, 2.708, 9.86], [4.792, 2.494, 12.266], [7.364, 8.308, 6.198], [7.064, 0.594, 12.002], [2.105, 6.207, 7.769], [0.24, 4.667, 12.351], [8.967, 1.576, 5.932], [9.801, 1.934, 14.906], [4.511, 8.769, 7.475], [5.49, 8.831, 9.927], [7.072, 8.589, 7.782], [4.584, 9.181, 5.881], [8.744, 3.361, 10.841], [2.441, 3.337, 11.566], [1.116, 0.447, 8.231], [2.884, 0.706, 11.796], [8.209, 4.13, 6.622], [3.106, 8.949, 5.203], [1.352, 9.279, 12.366], [8.318, 10.085, 12.033], [6.367, 3.811, 9.616], [5.68, 10.222, 12.099], [8.014, 2.541, 6.854], [8.266, 6.064, 8.523], [8.346, 8.484, 11.791], [0.682, 6.831, 7.398], [0.907, 7.991, 6.319], [0.411, 1.282, 12.217], [5.518, 8.708, 11.551], [1.533, 2.036, 8.216], [9.158, 4.6, 11.8], [8.243, 2.182, 8.426], [1.443, 5.179, 10.062], [2.145, 10.183, 7.238], [6.48, 2.259, 6.447], [1.379, 0.162, 11.486], [10.131, 0.107, 7.668], [10.202, 5.732, 6.742], [7.149, 1.585, 13.268], [7.892, 6.78, 6.029], [8.597, 5.654, 6.973], [3.987, 2.076, 7.256], [8.492, 9.428, 5.791], [9.175, 5.871, 10.816], [1.686, 4.733, 11.611], [4.059, 6.19, 9.647], [5.198, 5.331, 11.861], [5.31, 1.259, 6.888], [0.48, 10.253, 5.232], [3.752, 2.005, 9.805], [3.064, 2.584, 8.454], [1.155, 0.021, 9.85], [4.282, 7.849, 12.1], [2.675, 5.5, 9.089], [4.065, 6.321, 12.62], [1.664, 9.234, 14.002], [4.0, 0.519, 19.952], [1.812, 3.626, 18.968], [2.317, 9.608, 21.834], [3.501, 2.106, 17.567], [7.519, 9.896, 18.182], [6.068, 1.031, 17.619], [9.316, 9.608, 21.833], [2.412, 7.338, 16.055], [2.294, 7.279, 19.516], [4.068, 9.282, 23.647], [0.683, 3.922, 16.602], [4.141, 5.941, 14.128], [0.869, 0.372, 19.937], [2.313, 1.635, 21.633], [10.194, 6.53, 14.035], [9.219, 8.712, 18.073], [4.051, 5.687, 19.814], [5.816, 4.356, 21.833], [9.567, 5.93, 18.038], [9.317, 4.36, 21.836], [5.728, 7.134, 19.654], [1.688, 3.098, 14.224], [4.066, 1.589, 23.587], [0.565, 6.841, 23.597], [4.068, 10.721, 22.116], [4.839, 1.562, 15.038], [7.567, 6.84, 23.592], [2.318, 4.36, 21.831], [0.581, 8.3, 19.718], [7.262, 0.377, 19.915], [1.019, 1.226, 17.58], [5.738, 1.73, 19.628], [0.569, 4.03, 23.646], [7.69, 5.772, 20.016], [5.816, 8.136, 23.223], [0.566, 10.723, 22.117], [7.833, 4.55, 18.252], [7.565, 4.03, 23.648], [0.584, 5.745, 20.005], [0.566, 9.284, 23.646], [9.314, 1.636, 21.636], [9.642, 3.494, 18.593], [3.62, 4.32, 18.316], [4.082, 8.184, 19.387], [8.416, 4.797, 13.189], [0.37, 9.889, 18.25], [9.253, 7.25, 19.544], [9.316, 8.136, 23.223], [9.318, 6.887, 21.639], [4.068, 6.84, 23.595], [5.816, 2.884, 23.222], [5.814, 1.635, 21.636], [0.566, 1.59, 23.589], [2.391, 1.656, 19.39], [7.565, 9.281, 23.647], [3.255, 4.313, 15.992], [5.814, 6.883, 21.639], [6.902, 3.247, 19.265], [9.316, 2.885, 23.222], [2.316, 8.137, 23.226], [9.037, 0.58, 17.572], [7.322, 8.314, 19.541], [0.567, 5.475, 22.124], [5.817, 9.606, 21.83], [4.067, 5.474, 22.121], [7.567, 1.589, 23.593], [9.83, 2.272, 16.912], [7.567, 5.472, 22.121], [2.315, 6.887, 21.642], [2.317, 2.885, 23.218], [7.568, 10.723, 22.119], [4.066, 4.031, 23.646], [6.469, 8.834, 16.731], [5.512, 5.264, 10.163], [6.032, 7.212, 16.541], [4.886, 4.988, 15.422], [0.473, 4.772, 18.447], [5.691, 2.389, 13.766], [2.046, 5.942, 17.883], [8.977, 6.104, 15.327], [6.078, 3.937, 14.396], [5.378, 3.861, 16.977], [5.002, 2.087, 16.705], [0.679, 1.651, 13.952], [1.537, 0.251, 14.548], [1.834, 8.604, 17.449], [6.446, 6.214, 17.939], [7.76, 4.816, 14.94], [0.622, 8.193, 14.764], [4.132, 3.069, 19.764], [6.437, 6.036, 15.326], [3.022, 8.573, 14.572], [2.532, 5.951, 12.196], [1.416, 5.737, 14.932], [8.17, 3.732, 16.341]]}, "run_times": ["melt and quench of 2 cells with the learned potential PET-MAD, 64 runs (167 atoms): 1,915 to 5,042 s each on 4 vCPUs (AMD EPYC, Intel Xeon).", "r²SCAN relaxation, 128 runs (167 atoms): 102 to 1,306 s each on 16 vCPUs (AMD EPYC, Intel Xeon).", "HSE06 single point, 4 runs (167 atoms): 376 to 426 s each on 16 vCPUs (AMD EPYC)."]}